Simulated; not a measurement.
{"film": "amorphous In–Zn oxide (In:Zn = 1:2)", "defect": "one added H", "method": "Plane-wave PAW DFT in VASP 6.6.1, with the potentials In_d, Ga_d_GW, Zn, O and H, at 450 eV, in a periodic amorphous cell of about 72 metal atoms, made self-consistent at the one k-point (¼, ¼, ¼). Each run begins with a rough one in PBEsol, which in a charged cell gives a BRMIX warning, as it starts from neutral atoms. Every run is a single point at a structure that r²SCAN relaxed in our DFT code, in a cell that a learned potential had quenched. A defect's structure is a minimum from a search about one site. It needn't be the lowest there, nor its charge the stable one. The cell has one defect for about 100 O, and a uniform background cancels any charge. Its O are matched to the perfect film's by the least movement, which also names any vacant site, and a distance from the defect is from the nearest of that site and its H. r²SCAN and LAK are meta-GGAs, and HSE06 is a screened hybrid. A quadrupole coupling, as NMR sees it, is C_Q = eQV_zz/h, where V_zz is the largest principal value in size of the electric field gradient at the nucleus, with the atoms at rest and no spin. η is that tensor's asymmetry, from 0 to 1, and near 1 the sign of C_Q means little. Q is 2.85783 for ²H, −25.58 for ¹⁷O, 772 for ¹¹⁵In, 107 for ⁷¹Ga and 122 for ⁶⁷Zn, in mb (Pyykkö, Mol. Phys. 116, 1328, 2018), the last good to 8%. The cores are frozen, so their polarisation is left out. The atoms described are any H, any hydroxyl's O, the nearest metal to any H on metal and, where electrons are trapped, the nearby metal or pair of metals whose spheres gain most s electrons in r²SCAN. Beside an H, those must also match the metals that hold the electrons in our DFT code. If that leaves no O or no metal, the most changed one is added, which is that within 4 Å whose 1s level the defect moves most, up or down. In, Ga and Zn count as bonded to O within 2.65, 2.35 and 2.5 Å, and to H within 2.45, 2.2 and 2.25, and H to O within 1.3.", "film's_making": "The film is modelled by 7 cubic, periodic and stoichiometric cells of 156 atoms, with no surface and no hydrogen of their own. A learned potential cooled each from a melt, at 10 K/ps from 1,900 to 700 K, at no pressure. 1 more of this film's cells was dropped for beginning to crystallise. r²SCAN relaxed the cells to zero pressure, though a cube keeps a shear stress of about 1 GPa, and aged them: it put a vacancy (neutral, and +2) or a proton at each O, or a hydride beside each metal atom, relaxed, undid that and relaxed again, and kept any form that was over 0.04 eV lower with no O–O or metal–metal bond. A wider search can still find lower ones. A sputtered or ALD film isn't made so, and its structure may differ.", "known_errors": "Against PySCF's r²SCAN with all electrons in 11 small molecules, the gradients at In, Ga and Zn were on average 10 to 12% too small with the usual potentials, and 2 to 4% with semicore ones, which free the next s and p shells. With either they were about 4% too small at O, and 3% too large at H. In four cells of amorphous InGaZnO₄, semicore potentials raised In's by 10%, Ga's by 9% and Zn's by 4%. No value here is corrected for that. In five defects' cells with the usual potentials, a cutoff of 600 eV or four k-points moved an element's in r²SCAN by under 1% on average. No larger cell was tried, and no second code has repeated a film.", "lab_check": "Against seven measured couplings of Zn, Ga and O in crystalline oxides and hydroxides, r²SCAN's median miss was 20%, which misses our bar of 15%, LAK's 20% and HSE06's 18%. r²SCAN's were 20 to 26% too small at three Ga, 43% at the one Zn, and up to 17% too large at three O. With semicore potentials, which we tried afterwards, its median miss was 18%. We found none at In or H, or in a film.", "series": "Quadrupole couplings: added H atoms in amorphous In–Zn oxide (In:Zn = 1:2)", "cell": {"name": "cell 4, site 141", "atoms_with_no_defect": "In24 Zn48 O84", "side_Å": 12.48, "film's_density_g/cm³": 6.17}, "charge": "−1", "hydrogen_is": "a hydroxyl", "atoms_within_4_Å_of_the_defect_or_described_below,_by_their_numbers_in_this_cell,_xyz_in_Å": "H 156: 0.00 0.00 0.00; O 103: -0.28 -0.68 0.63; Zn 54: -0.29 -2.23 -0.63; In 0: 1.07 2.01 0.87; Zn 33: -2.00 -0.02 1.52; Zn 44: 1.36 -0.86 1.98; O 152: -0.93 2.48 0.41; O 144: -0.19 -1.50 -2.40; O 155: 2.67 -1.45 0.62; In 17: -2.26 1.88 -1.06; O 92: -3.13 0.33 -0.02; O 85: 2.68 0.24 -1.93; O 96: -1.16 1.64 -2.72; Zn 70: 3.42 0.27 -0.09; O 141: -2.06 -2.98 -0.42; Zn 25: -3.22 -1.51 -1.04; O 131: 1.52 0.50 3.37; O 108: -1.89 1.18 3.03; Zn 43: -1.14 -0.14 -3.62; In 19: 1.83 -1.32 -3.13; O 107: 0.76 -2.43 2.91; O 124: 1.93 3.32 -0.75; O 112: 0.71 -3.84 -0.28; O 104: -2.65 -1.59 2.43", "about_this_form": ["In r²SCAN this form's highest filled level lies over the conduction edge or within 0.3 eV of it, so in a larger cell the band may take its electrons.", "Its H is bonded as at charge +1, and metals nearby trap the two further electrons. Except in Ga-rich films with no In, such forms nearly always lie over their site's form at +1 in HSE06, even with the Fermi level at the conduction edge.", "The film doesn't go back once this defect is undone, so its changes include a lasting rearrangement."], "nuclei": [{"nucleus": "²H of atom 156", "is": "a hydroxyl's H", "neighbours_(and_how_many_O_each_metal_has)": "nearest O at 0.970 and 2.68 Å; its O has Zn at 2.00 Å (4 O), Zn at 2.03 Å (4 O), Zn at 2.13 Å (4 O)", "C_Q_MHz": {"r²SCAN": 0.289, "LAK": 0.288, "HSE06": 0.29}, "η": {"r²SCAN": 0.03, "LAK": 0.04, "HSE06": 0.03}}, {"nucleus": "¹⁷O of atom 103", "is": "a hydroxyl's O", "neighbours_(and_how_many_O_each_metal_has)": "Zn at 2.00 Å (4 O), Zn at 2.03 Å (4 O), Zn at 2.13 Å (4 O); H at 0.970 Å", "from_the_defect_Å": 0.97, "in_the_perfect_film": "Zn at 1.98 Å (4 O), Zn at 1.99 Å (4 O), Zn at 2.02 Å (4 O), In at 2.15 Å (5 O)", "moved_from_there_Å": 0.46, "in_the_perfect_film_in_r²SCAN": {"C_Q_MHz": -1.81, "η": 0.09}, "C_Q_MHz": {"r²SCAN": -6.3, "LAK": -6.64, "HSE06": -6.28}, "η": {"r²SCAN": 0.33, "LAK": 0.31, "HSE06": 0.35}}, {"nucleus": "¹¹⁵In of atom 0", "is": "a metal with a share of the trapped electrons", "neighbours": "O at 2.11, 2.25 and 2.30 Å; nearest metal Zn at 2.88 Å", "from_the_defect_Å": 2.44, "in_the_perfect_film": "O at 2.10, 2.15, 2.16, 2.16 and 2.18 Å; nearest metal Zn at 2.95 Å", "moved_from_there_Å": 1.6, "s_electrons_gained_in_r²SCAN": 0.26, "in_the_perfect_film_in_r²SCAN": {"C_Q_MHz": 232, "η": 0.38}, "C_Q_MHz": {"r²SCAN": -265, "LAK": -281, "HSE06": -286}, "η": {"r²SCAN": 0.58, "LAK": 0.53, "HSE06": 0.58}}], "other_atoms_within_4_Å": {"columns": "the atom (and its neighbours), its distance from the defect in Å, C_Q in MHz in the perfect film in r²SCAN, the same here in r²SCAN, LAK and HSE06, and η here in r²SCAN", "rows": ["Zn 54 (4 O) 2.33 -10.1 -11.6 -11.8 -11.9 0.79", "Zn 33 (4 O) 2.51 -10.2 14.2 14.4 14.5 0.82", "Zn 44 (4 O) 2.55 13.6 23.9 24.4 24.7 0.25", "O 152 (In2Zn) 2.68 3.03 3.21 2.98 3.34 0.37", "O 144 (InZn3) 2.84 -1.68 1.43 -1.37 1.52 0.99", "O 155 (Zn4) 3.10 -2.44 -2.68 -2.56 -2.71 0.24", "In 17 (4 O, was 5 O) 3.12 100 193 191 208 0.87", "O 92 (In2Zn2) 3.15 2.35 2.28 2.12 2.45 0.98", "O 85 (In2Zn2) 3.31 -2.30 2.60 2.48 2.72 0.73", "O 96 (InZn2, was In2Zn2) 3.38 0.76 5.10 4.73 5.33 0.50", "Zn 70 (4 O) 3.43 17.9 -7.9 -8.0 -8.0 0.91", "O 141 (InZn3) 3.64 -1.71 -1.50 -1.46 -1.50 0.87", "Zn 25 (5 O) 3.71 -28.7 -22.9 -23.3 -23.7 0.94", "O 131 (InZn2) 3.73 3.56 4.55 4.33 4.79 0.37", "O 108 (InZn3) 3.76 -2.20 -2.51 -2.36 -2.70 0.58", "Zn 43 (6 O, was 4 O) 3.80 19.8 -15.6 -16.1 -16.0 0.75", "In 19 (6 O) 3.86 -189 -167 -165 -175 0.28", "O 107 (InZn2) 3.86 4.57 4.10 3.84 4.33 0.58", "O 124 (InZn3) 3.91 -2.43 2.44 -2.31 -2.50 0.92", "O 112 (InZn3) 3.92 3.51 3.03 2.91 -3.24 0.98", "O 104 (InZn3) 3.93 2.82 -2.79 -2.70 -2.87 0.73"]}, "run_times": ["r²SCAN ground state, with core levels and field gradients, in VASP, 2 runs (156 to 157 atoms): 568 to 675 s each on 16 vCPUs (AMD EPYC).", "LAK ground state, with core levels and field gradients, in VASP (157 atoms): 880 s on 16 vCPUs (AMD EPYC).", "HSE06 ground state, with core levels and field gradients, in VASP (157 atoms): 2,931 s on 16 vCPUs (AMD EPYC)."]}